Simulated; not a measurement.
{"formula": "C26H20FeN10O4S2", "space_group": "P-1", "property": "effective masses", "method": {"name": "r²SCAN+rVV10 without spin–orbit coupling or phonons, as the bare bands' conductivity masses, averaged over each edge's carriers at 300 K", "program": "The DFT code and BoltzTraP2 26.3.1"}, "notes": ["A carrier's mass is the harmonic mean over directions.", "The distance to the next band is the least at one k-point, among the states within 0.1 eV of the edge.", "A density-of-states mass is that of one band with both spins which would hold as many carriers.", "The moments are held in their order, which a real crystal may have lost at 300 K. Another order, even of nearly the same energy, can halve or double a heavy mass.", "Values are capped at 50 mₑ. A heavier mass is only rough, and the interpolation's noise can make it far too light.", "Coordinates of k are in the reciprocal axes of the conventional cell.", "The remaining notes are on the crystal's structure and ground state.", "Without a U, the gap in r²SCAN+rVV10 of a compound with moments on an open d shell can be several times too narrow.", "r²SCAN+rVV10 can choose the wrong magnetic order, or give one to a crystal that really has none."], "caution": "Some of these results are doubtful; see the notes after them.", "structure": {"cell": {"a": 8.126, "b": 8.455, "c": 10.272, "alpha": 85.52, "beta": 76.73, "gamma": 78.51}, "sites": [["Fe", "1a", 0, 0, 0], ["C", "2i", 0.0581, 0.3752, 0.3165], ["C", "2i", 0.0647, 0.4501, 0.1894], ["C", "2i", 0.0745, 0.7158, 0.6238], ["C", "2i", 0.1428, 0.951, 0.2582], ["C", "2i", 0.1853, 0.3875, 0.3841], ["C", "2i", 0.2108, 0.861, 0.4749], ["C", "2i", 0.2234, 0.2153, 0.787], ["C", "2i", 0.2503, 0.9452, 0.3471], ["C", "2i", 0.3097, 0.5422, 0.1964], ["C", "2i", 0.3108, 0.0926, 0.1009], ["C", "2i", 0.3135, 0.4716, 0.3225], ["C", "2i", 0.3949, 0.0184, 0.3093], ["C", "2i", 0.4248, 0.0921, 0.1831], ["O", "2i", 0.0764, 0.781, 0.4989], ["O", "2i", 0.1873, 0.7821, 0.9399], ["N", "2i", 0.1412, 0.1275, 0.8552], ["N", "2i", 0.1706, 0.0239, 0.1371], ["N", "2i", 0.1873, 0.5321, 0.131], ["N", "2i", 0.1967, 0.7521, 0.6719], ["N", "2i", 0.2851, 0.8465, 0.5758], ["H", "2i", 0.0327, 0.5559, 0.8657], ["H", "2i", 0.0299, 0.8957, 0.2844], ["H", "2i", 0.1828, 0.6837, 0.9985], ["H", "2i", 0.2013, 0.7539, 0.8465], ["H", "2i", 0.1858, 0.3313, 0.4826], ["H", "2i", 0.3309, 0.1498, 0.0019], ["H", "2i", 0.4078, 0.61, 0.1457], ["H", "2i", 0.4159, 0.481, 0.3711], ["H", "2i", 0.4807, 0.0177, 0.3759], ["H", "2i", 0.4633, 0.852, 0.8526], ["S", "2i", 0.3361, 0.336, 0.6951]], "relaxed_in": "r²SCAN+rVV10", "starting_structure": "a measured one from the Crystallography Open Database"}, "values": {"electron_mass_mₑ": 15, "electron_masses_by_direction_mₑ": {"at 5° from b": 6.0, "at 4° from c": 50, "at 6° from the normal to the bc plane": "over 50"}, "electron_density_of_states_mass_mₑ": 9.1, "effective_density_of_conduction_states_at_300_K_per_cm3": 6.9e+20, "conduction_bottom_at": "zone-boundary point k = (0, 0, 0.5)", "distance_to_the_next_conduction_band_of_its_spin_eV": 0.02, "distance_to_the_conduction_bottom_of_the_other_spin_eV": 0.02, "hole_mass_mₑ": "over 50", "hole_masses_by_direction_mₑ": {"at 10° from c": "over 50", "at 17° from [110]": "over 50", "at 15° from [1−10]": "over 50"}, "hole_density_of_states_mass_mₑ": 11, "effective_density_of_valence_states_at_300_K_per_cm3": 9.6e+20, "valence_top_at": "zone-boundary point k = (0, 0.5, 0.5)", "distance_to_the_next_valence_band_of_its_spin_eV": 2.14, "distance_to_the_valence_top_of_the_other_spin_eV": 1.63}, "ground_state": {"method": "r²SCAN+rVV10", "program": "dft", "energy_above_hull_meV_per_atom": 267, "magnetic_order": "ferromagnetic", "kind_of_order_is_decided_in_this_method": false}, "notes_on_the_results": {"notes": ["Electrons, whose edge lies at the zone-boundary point k = (0, 0, 0.5): 5.96 mₑ at 5° from b, 49.8 at 4° from c and 68 at 6° from the normal to the bc plane, with a harmonic mean of 14.8. Their density-of-states mass, that of one band with both spins which would hold as many carriers as all their valleys do, is 9.14 mₑ. At the edge's own wavevector, the next band of its spin lies 0.19 eV higher. Among the states within 0.1 eV of the edge, that vertical distance falls to about 0.02 eV. The other spin's edge lies about 0.02 eV higher.", "Holes, whose edge lies at the zone-boundary point k = (0, 0.5, 0.5): 110 mₑ at 10° from c, 140 at 17° from [110] and 350 at 15° from [1−10], with a harmonic mean of 160. Their density-of-states mass, that of one band with both spins which would hold as many carriers as all their valleys do, is 11.3 mₑ. At the edge's own wavevector, the next band of its spin lies 2.17 eV lower. Among the states within 0.1 eV of the edge, that vertical distance falls to about 2.14 eV. The other spin's edge lies about 1.63 eV lower.", "HSE06 puts the valence top at zone-boundary point k = (0, 0, 0.5), so the holes' masses may differ from these.", "The gap of these bands, 0.38 eV, is well under HSE06's, 1.82, but HSE06 can overstate the gaps of such compounds, so either may be the nearer.", "The real crystal may be a metal, without these band edges.", "The remaining notes are on the crystal's structure and ground state.", "Its volume ends 6% smaller than in the measured structure from which it began. The calculation leaves out thermal and zero-point expansion.", "The magnetic order is undecided, since the lowest states are too close to rank with confidence. The spins lie 8.1 Å or more apart and hardly couple, so they would be paramagnetic at all but the lowest temperatures."], "on_the_method": {"known_error": "We have no test on magnets or on crystals of molecules or on bands as narrow as its electrons' and holes', whose masses depend strongly on the functional, and whose real carriers often hop as small polarons."}}, "run_times": {"this_property": ["r²SCAN+rVV10 single point with band energies, 6 runs (63 atoms, 80 k-points, spin-polarised): from 2.7 min (bands at 2 k-points) to 10 min (bands at 320 k-points) on 16 vCPUs (Intel Xeon), summing to 30 min.", "BoltzTraP2, band interpolation and Boltzmann transport (63 atoms, 7 bands, 317 irreducible k-points): 5 s on 4 vCPUs (AMD EPYC).", "Together these used 8.1 vCPU-hours."]}}